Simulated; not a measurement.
{"formula": "Pt2AuBi8", "space_group": "C2/m", "property": "optical response and colour of a metal", "method": {"name": "r²SCAN+rVV10", "program": "dft", "known_error": "In our tests on 21 metals, its reflectance near 633 nm missed the measured one by 4 percentage points in the median, but by 19 to 28 in copper, TiN and AuAl₂, and in an earlier test by 38 in VN."}, "notes": ["The spectrum is that of independent particles, without local fields or spin–orbit coupling. The free electrons' damping isn't calculated, but taken as 0.1 eV. The transitions between bands are smeared by 0.1 eV, and their lifetimes, which would smooth peaks and dips, are left out.", "A reflectance is a flat surface's at normal incidence, and the colour is that of its mirror reflection in daylight. They and ε are means over polarisations. The film is free-standing and has that mean ε, and the sunlight is AM1.5G. The sphere is far smaller than the wavelength, and a value for a range is a mean over photon energy.", "The lowest plasmon is taken as the first energy at which ε₁ rises through zero with an ε₂ under 2, or under 5 if that zero is sharp. The strongest peak of energy loss can lie far higher. Over 8 eV ε₁ often grazes zero, so the plasmon can be many eV wide, and another zero could have counted. Its energy hasn't been tested against measurement."], "structure": {"cell": {"a": 11.525, "b": 8.243, "c": 6.418, "beta": 93.42}, "sites": [["Pt", "4i", 0.241, 0, 0.0145], ["Au", "2a", 0, 0, 0], ["Bi", "4i", 0.1425, 0, 0.4016], ["Bi", "4i", 0.3895, 0, 0.7017], ["Bi", "8j", 0.1209, 0.2618, 0.7891]], "relaxed_in": "r²SCAN+rVV10", "starting_structure": "a calculated one from the Alexandria database"}, "values": {"unscreened_plasma_energy_of_free_electrons_eV": 4.59, "least_unscreened_plasma_energy_over_polarisations_eV": 4.2, "polarisation_of_plasmon_and_onset": "in the direction in which the crystal conducts best", "lowest_plasmon_eV": 14.93, "interband_onset_eV": null, "reflectance_percent": {"450 nm": 66, "550 nm": 71, "633 nm": 72, "650 nm": 73}, "permittivity_at_633_nm": {"ε1": -18, "ε2": 25}, "interband_ε2": {"0.5 eV": 142, "0.75 eV": 89, "1 eV": 63, "1.25 eV": 48, "1.5 eV": 39, "2 eV": 24, "3 eV": 12, "5 eV": 5.7}, "plasmonic_quality_−ε1/ε2_at_633_nm": 0.72, "colour_CIELAB": {"L*": 87, "a*": 0, "b*": 4, "C*": 4}, "sunlight_absorbed_by_an_opaque_piece_percent": 27, "daylight_through_a_10_nm_film_percent": 18, "width_of_hyperbolic_range_eV": 0.0, "absorption_of_a_small_sphere_in_water_um2_per_um3": {"400 to 700 nm": 13, "700 to 1350 nm": 2.7}, "mean_interband_ε2_from_800_to_2500_nm": 71}, "ground_state": {"method": "r²SCAN+rVV10", "program": "dft", "energy_above_hull_meV_per_atom": 125, "magnetic_order": "none"}, "notes_on_the_results": {"notes": ["The free electrons' plasma energy is 4.59 eV (4.8 along b, 4.8 at 26° from a and 4.2 at 22° from c). The plasmon is given for light polarised in the direction in which the crystal conducts best. With the transitions between bands, the lowest plasmon lies at 14.93 eV, where that polarisation's ε₁ rises through zero and ε₂, with the free electrons' part, is 0.85.", "For light polarised in the direction in which the crystal conducts best, the ε₂ of the transitions between bands is already over 1 at 0.3 eV, the lowest energy that is looked at, so no onset is given. A clear window, in which it stays under 1 just above the plasmon, is looked for only where the plasmon lies under 5 eV.", "At 633 nm, depending on the polarisation, the reflectance runs from 71 to 73%, a contrast of 2 points.", "The absorption of a small sphere of it in water has no strong, clear peak between 0.5 and 5 eV, but rises to 90 μm² per μm³ by 5 eV. The sphere's plasmon needs ε₁ near −3.5 and a small ε₂.", "The remaining notes are on the crystal's structure and ground state.", "Spin–orbit coupling takes the ground state's density of states at the Fermi level from 0.46 to 0.55 per eV per atom."]}, "run_times": {"this_property": ["r²SCAN+rVV10 single point with independent-particle optics (11 atoms, 216 k-points, 182 bands, k·p interpolation between the k-points): 60 s on 16 vCPUs (Intel Xeon)."]}}